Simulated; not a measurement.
{"formula": "KTl2MgF5", "space_group": "Immm", "property": "electric field gradients and quadrupole couplings", "method": {"name": "r²SCAN", "program": "dft", "known_error": "In our tests on 74 crystals, 83 quadrupole couplings of various elements lay typically 10% from the measured ones, and within 25% four times in five, though small ones can be far off."}, "notes": ["The gradients are for atoms at rest. Vzz is the tensor's principal value of largest size. A coupling is the size of eQVzz/h, for the isotope's tabulated quadrupole moment Q (Stone, IAEA, INDC(NDS)-0833, 2021). A site's number counts its element's sites in the structure's order.", "Spin–orbit coupling is left out, which can move the gradients at and beside Tl. In our tests it moved some heavy elements' by next to nothing, and Bi's in Bi₂Se₃ by over half.", "We haven't compared a gradient at Tl with measurement, so the known error doesn't cover it.", "The remaining notes are on the crystal's structure and ground state.", "Without spin–orbit coupling, the gap in r²SCAN of a halide of Tl or Pb is typically about 10% too narrow.", "With spin–orbit coupling a gap in r²SCAN is usually too narrow, so it needn't be nearer the real one than the gap without."], "caution": "Some of these results are doubtful; see the notes after them.", "structure": {"cell": {"a": 3.884, "b": 6.016, "c": 13.283}, "sites": [["K", "2a", 0, 0, 0], ["Tl", "4j", 0.5, 0, 0.292], ["Mg", "2c", 0.5, 0.5, 0], ["F", "2d", 0.5, 0, 0.5], ["F", "8l", 0, 0.232, 0.3928]], "relaxed_in": "r²SCAN", "starting_structure": "a calculated one from the Alexandria database"}, "values": {"sites": {"K": {"Vzz_1e21_V_per_m2": 1.64, "asymmetry": 0.34, "isotope": "39K", "quadrupole_coupling_size_MHz": 2.39, "highest_NQR_line_MHz": 1.22}, "Tl": {"Vzz_1e21_V_per_m2": -5.69, "asymmetry": 0.96}, "Mg": {"Vzz_1e21_V_per_m2": -0.22, "asymmetry": 0.43, "Vzz_axis": "along a (towards a neighbouring F)", "isotope": "25Mg", "quadrupole_coupling_size_MHz": 1.05, "highest_NQR_line_MHz": 0.305}, "F1": {"Vzz_1e21_V_per_m2": 2.82, "asymmetry": 0.96}, "F2": {"Vzz_1e21_V_per_m2": -0.96, "asymmetry": 0.85}}}, "ground_state": {"method": "r²SCAN", "program": "dft", "energy_above_hull_meV_per_atom": 55, "magnetic_order": "none"}, "notes_on_the_results": {"notes": ["Where the asymmetry is near 1, Vzz's sign and axis say little."]}, "run_times": {"this_property": ["r²SCAN single point with electric field gradients (9 atoms, 240 k-points): 17 s on 4 vCPUs (Intel Xeon)."]}}